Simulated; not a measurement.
{"formula": "Sc5NiCu4", "space_group": "P4/mmm", "property": "orbital make-up of the electronic states", "method": {"name": "r²SCAN, with Löwdin's projections of the states", "program": "our DFT code", "known_error": "In our tests on 61 crystals, our DFT code and VASP agreed within 0.05 eV on a centre and 1 point on a share nine times in ten, but another choice of orbitals often changes a share by 10 to 60% of itself, and typically moves a centre by 0.1 eV, or by 0.3 for an early metal's d and 0.7 for a metal's p."}, "notes": ["Our DFT code projects the states on free atoms' orbitals, made orthogonal by Löwdin's method, and our own script averages over energy, so counts and shares are approximate.", "A shell's centre is the mean energy of the middle 80% of its filled states, over all its element's atoms, and its marks are the means around their 10% and 90% points. Its count includes its share of the bonds, so a formally empty shell has one too.", "Energies are from the Fermi level, and states are counted down to −12 eV, or −17 for Sc 3d. A shell may have gaps between its marks, so its centre is a mean and needn't be a level. Weight in a distant band can pull a mark far out, and the centre too.", "Densities of states are of both spins, and are converged to about 5%, except beside narrow peaks and in dips. Those at the Fermi level are averaged over about 0.1 eV, so beside a steep edge they take in its tail.", "The rest of the states lies in shells that aren't named, such as most elements' outer s, or in no orbital, as between the atoms. Most metals' empty p shells aren't projected on, so their neighbours' counts and shares take in part of that weight.", "The d shell of Sc is wide enough to take in part of the neighbours' states, so its weight in the filled states and at the Fermi level can be too high."], "structure": {"cell": {"a": 3.216, "c": 16.119}, "sites": [["Sc", "1a", 0, 0, 0], ["Sc", "2g", 0, 0, 0.202], ["Sc", "2g", 0, 0, 0.4047], ["Ni", "1d", 0.5, 0.5, 0.5], ["Cu", "2h", 0.5, 0.5, 0.0998], ["Cu", "2h", 0.5, 0.5, 0.3037]], "relaxed_in": "r²SCAN", "starting_structure": "a calculated one from the Open Quantum Materials Database"}, "values": {"filled_shells": {"Sc 3d": {"electrons_per_atom": 2.0, "centre_eV": -1.95, "lower_mark_eV": -4.1, "upper_mark_eV": -0.3}, "Ni 3d": {"electrons_per_atom": 8.9, "centre_eV": -2.06, "lower_mark_eV": -2.8, "upper_mark_eV": -1.2}, "Cu 3d": {"electrons_per_atom": 9.7, "centre_eV": -3.37, "lower_mark_eV": -3.9, "upper_mark_eV": -2.7}}, "states_at_the_fermi_level_per_eV_per_atom": 0.62, "mean_states_per_eV_per_atom_in_ranges_from_the_fermi_level": {"−1.5 to 0 eV": 0.59, "−0.3 to 0 eV": 0.7, "0 to 0.3 eV": 0.63, "0 to 1.5 eV": 0.86}, "shares_at_the_fermi_level_percent": {"Sc 3d": 57, "Ni 3d": 7, "Cu 3d": 7, "the rest": 30}, "states_at_the_fermi_level_per_eV_per_atom_of_its_element": {"Sc 3d": 0.71, "Ni 3d": 0.42, "Cu 3d": 0.1}}, "ground_state": {"method": "r²SCAN", "program": "our DFT code", "energy_above_hull_meV_per_atom": 2, "magnetic_order": "none"}, "notes_on_the_results": {"notes": ["Within 1.5 eV of the Fermi level the density of states, per eV and atom and averaged over about 0.1 eV, is highest (1.55) at +0.70 eV. It stays above half of that from +0.43 to +1.08 eV. Within 1.5 eV of the Fermi level it is lowest (0.29) at +1.20 eV."]}, "run_times": {"this_property": ["Our DFT code, r²SCAN single point with density of states (10 atoms, 363 k-points, 1,600-point k-mesh for the density of states): 20 s on 16 vCPUs (AMD EPYC)."]}}